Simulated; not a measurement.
{"formula": "CaNi2Zn3", "space_group": "P6/mmm", "property": "electric field gradients and quadrupole couplings", "method": {"name": "r²SCAN", "program": "our DFT code", "known_error": "In our tests on 74 crystals, 83 quadrupole couplings of various elements lay typically 10% from the measured ones, and within 25% four times in five, though small ones can be far off."}, "notes": ["The gradients are for atoms at rest. Vzz is the tensor's principal value of largest size. A coupling is the size of eQVzz/h, for the isotope's tabulated quadrupole moment Q (Stone, IAEA, INDC(NDS)-0833, 2021). A site's number counts its element's sites in the structure's order.", "The gradient at Ni is less sure than the known error says. In our repeats of gradients over 0.3 × 10²¹ V/m² that passed our other checks, our DFT code's and VASP's sizes differed by over a quarter at 17 of 48 sites of Ni and 12 of 44 of Ir, against 4% of all others."], "caution": "Some of these results are doubtful; see the notes after them.", "structure": {"cell": {"a": 8.886, "c": 4.047}, "sites": [["Ca", "1a", 0, 0, 0], ["Ca", "2d", "1/3", "2/3", 0.5], ["Ni", "6l", 0.1817, 0.3634, 0], ["Zn", "3f", 0.5, 0, 0], ["Zn", "6k", 0.2912, 0, 0.5]], "relaxed_in": "r²SCAN", "starting_structure": "a calculated one from the Materials Project"}, "values": {"sites": {"Ca1": {"Vzz_1e21_V_per_m2": 4.01, "asymmetry": 0.0, "isotope": "43Ca", "quadrupole_coupling_size_MHz": 3.95, "highest_NQR_line_MHz": 0.847}, "Ca2": {"Vzz_1e21_V_per_m2": -1.27, "asymmetry": 0.0, "isotope": "43Ca", "quadrupole_coupling_size_MHz": 1.25, "highest_NQR_line_MHz": 0.268}, "Ni": {"Vzz_1e21_V_per_m2": 1.75, "asymmetry": 0.26, "isotope": "61Ni", "quadrupole_coupling_size_MHz": 6.84, "highest_NQR_line_MHz": 3.46}, "Zn1": {"Vzz_1e21_V_per_m2": 7.18, "asymmetry": 0.82, "Vzz_axis": "along c", "isotope": "67Zn", "quadrupole_coupling_size_MHz": 21.2, "highest_NQR_line_MHz": 5.77}, "Zn2": {"Vzz_1e21_V_per_m2": 8.44, "asymmetry": 0.37, "Vzz_axis": "at right angles to c", "isotope": "67Zn", "quadrupole_coupling_size_MHz": 24.9, "highest_NQR_line_MHz": 7.28}}}, "ground_state": {"method": "r²SCAN", "program": "our DFT code", "energy_above_hull_meV_per_atom": 0, "magnetic_order": "none"}, "notes_on_the_results": {"notes": ["At Ca1, Ca2 and Ni, a coarser mesh of k-points may change the gradient by up to a quarter, or by 0.04 × 10²¹ V/m² where it is small.", "Where the asymmetry is near 1, Vzz's sign and axis say little."]}, "run_times": {"this_property": ["Our DFT code, r²SCAN single point with electric field gradients (18 atoms, 784 k-points): 18 s on 16 vCPUs (AMD EPYC).", "Our DFT code, r²SCAN single point with electric field gradients (18 atoms, 432 k-points): 35 s on 4 vCPUs (AMD EPYC).", "Together these used 7.1 vCPU-minutes."]}}